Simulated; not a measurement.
{"formula": "Rb4CeY3Te8", "space_group": "R-3m", "property": "relaxed structure and formation energy", "method": {"name": "r²SCAN+rVV10", "program": "dft", "known_error": "On compounds with a large volume per atom in our tests, it missed measured formation enthalpies by 0.06 eV per atom and volumes by 1.7% on average."}, "notes": ["A learned potential took the relaxation's first steps, and DFT finished it. No distortion of lower symmetry was looked for, except any that an order of spins or orbitals brings, so the crystal may be unstable against one.", "The values with spin–orbit coupling rest on a further run, with no atom moved and the spins started along c. All the others leave it out.", "The hull is built from a list of measured and predicted phases of these elements, in the same method. Most of those were relaxed by a learned potential and then loosely by DFT, which in a few left the potential's cell as it was.", "In our tests the cohesive energies of 22 transition metals missed by 0.4 eV per atom on average, and a compound carries its elements' errors in proportion.", "A label such as Rb1 counts that element's sites, in the structure's order.", "The formation energy is relative to bcc Rb, fcc Ce, hcp Y (ferromagnetic in r²SCAN+rVV10, unlike the real metal; the moments lower that metal by about 40 meV per Y atom) and trigonal Te.", "Our list of phases has no other structure of this formula, so none was compared.", "r²SCAN leaves the 4f electron of trivalent Ce at the Fermi level, which can make an insulator a metal. A partly filled 4f shell has several states in r²SCAN, and a calculation can end in one that is up to 0.1 eV per atom above the lowest.", "r²SCAN+rVV10 can choose the wrong magnetic order, or give one to a crystal that really has none.", "The moment on Ce is the spin alone, without the orbital moment, which opposes the spin and is usually larger."], "caution": "Some of these results are doubtful; see the notes after them.", "structure": {"cell": {"a": 9.07, "c": 25.296}, "sites": [["Rb", "3a", 0, 0, 0], ["Rb", "9e", 0.5, 0, 0], ["Ce", "3b", 0, 0, 0.5], ["Y", "9d", 0.5, 0, 0.5], ["Te", "6c", 0, 0, 0.2337], ["Te", "18h", 0.1627, 0.8373, 0.0986]], "relaxed_in": "r²SCAN+rVV10", "before_relaxation": {"source": "a calculated one from the Alexandria database", "space_group": "R-3m", "cell": {"a": 9.149, "c": 25.656}, "sites": [["Rb", "3a", 0, 0, 0], ["Rb", "9e", 0.5, 0, 0], ["Ce", "3b", 0, 0, 0.5], ["Y", "9d", 0.5, 0, 0.5], ["Te", "6c", 0, 0, 0.2328], ["Te", "18h", 0.1629, 0.8371, 0.0996]]}}, "values": {"formation_energy_eV_per_atom": -1.658, "energy_above_hull_meV_per_atom": 3, "cohesive_energy_eV_per_atom": 4.2, "band_gap_eV": 0.97, "density_g_per_cm3": 4.89, "volume_Å3_per_atom": 37.55, "magnetic_order": "ferromagnetic", "kind_of_order_is_decided_in_this_method": false, "net_moment_μB_per_formula_unit": 1.0, "formation_energy_with_spin_orbit_eV_per_atom": -1.65, "band_gap_with_spin_orbit_eV": 0.92, "dimensions_of_bonding": 3, "is_polar": false, "nearest_neighbours_Å": {"Y–Te": 3.11, "Ce–Te": 3.19, "Rb–Te": 3.57}, "neighbours": {"Rb1": "6 Te at 3.57 Å [RbTe₆ octahedron, angles 77 to 103°]", "Rb2": "6 Te (2 at 3.63 and 4 at 3.64 Å) [RbTe₆ octahedron, angles 77 to 103°]", "Ce": "6 Te at 3.19 Å [CeTe₆ octahedron, angles 86 to 94°]", "Y": "6 Te (4 at 3.11 and 2 at 3.12 Å) [YTe₆ octahedron, angles 87 to 93°]", "Te1": "3 Y at 3.12 Å and 3 Rb at 3.63 Å", "Te2": "2 Y at 3.11 Å, 1 Ce at 3.19 Å and 3 Rb (1 at 3.57 and 2 at 3.64 Å)"}, "lowest_mixture_of_other_formulas": [{"formula": "RbYTe2", "space_group": "R-3m", "share_of_atoms": 0.75, "formation_energy_eV_per_atom": -1.66, "structure_is_by_analogy": true}, {"formula": "RbCeTe2", "space_group": "R-3m", "share_of_atoms": 0.25, "formation_energy_eV_per_atom": -1.664, "structure_is_from": "the Materials Project"}], "energy_above_that_mixture_meV_per_atom": 3}, "notes_on_the_results": {"notes": ["Another state ties with parallel spins, which are shown by convention.", "Through its 6 Te, Ce shares edges with 6 Y. Through its 6 Te, Y shares edges with 2 Ce and 4 Y. That count leaves out Rb.", "The magnetic order is undecided, since the lowest states are too close to rank with confidence. The spins lie 9.1 Å or more apart and hardly couple, so they would be paramagnetic at all but the lowest temperatures.", "Whether the band gap is direct is left open, since the calculated cell is nearly 4 copies of a smaller one, whose bands it folds together.", "Beside the open 4f shell of trivalent Ce, the gap in r²SCAN+rVV10 usually opens at the 4f levels, and one of this size was typically a third of HSE06's in our tests."]}, "run_times": {"relaxation_and_ground_state": ["The learned potential PET-MAD, first guess at the structure, which DFT may not use (16 atoms): 12 s on 4 vCPUs (AMD EPYC).", "r²SCAN+rVV10 single point, 2 runs (16 atoms): 79 s (50 k-points, light settings) and 99 s (16 k-points, spin-polarised) on 4 vCPUs (Intel Xeon).", "r²SCAN+rVV10 single point, 6 runs (spin-polarised): from 23 s (16 atoms, 4×4×4 k-mesh, light settings) to 2.7 min (32 atoms, 32 k-points, light settings) on 16 vCPUs, summing to 7.6 min.", "r²SCAN+rVV10 relaxation, 3 runs (spin-polarised): from 3.0 min (16 atoms, 4×4×4 k-mesh, 4 steps) to 16 min (32 atoms, 32 k-points, 4 steps) on 16 vCPUs (Intel Xeon), summing to 22 min.", "r²SCAN+rVV10 single point with band energies, 3 runs (16 atoms, spin-polarised): from 77 s (25 k-points, bands at 12 k-points) to 1.7 min (4×4×4 k-mesh, bands at 11 k-points) on 16 vCPUs (Intel Xeon), summing to 4.5 min.", "r²SCAN+rVV10+SOC single point with band energies (16 atoms, 25 k-points, bands at 12 k-points): 2.2 min on 16 vCPUs (AMD EPYC).", "Together these used 9.9 vCPU-hours."]}}